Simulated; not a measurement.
{"series": "Wet etching of Si(SiH₃)F₂–SiH₃, with no further water molecules", "what_changes": "the etchant", "about": "These values are gathered from the members' own records, and the series may have further members that aren't given here. A pair of members is compared in the methods that have both. The methods disagree on it if two put it in opposite orders, each by more than any stated margin, and it's otherwise too close to tell if one is within that margin. Signs are counted likewise. A percentage is null where the mean size is within the margin. Agreement between methods doesn't show that they're right.", "quantities": [{"quantity": "the free-energy barrier at 25 °C, in kJ/mol, as the largest rise from the separate reactants, their complex or an intermediate", "methods_and_checks": ["Each cluster is a free molecule, whose name gives the bond that breaks after a dash, or as atoms 1 and 2 of its SMILES, and one step's rate isn't a film's etch rate. The functionals' values are def2-TZVPD single points by PySCF 2.15.1, in SMD water unless another continuum is named, on B3LYP-D4's structures, which a learned potential proposed, and with B3LYP-D4's vibrations. Any CCSD(T) is Psi4 1.11's DLPNO, with MP2's correction to the basis limit and ωB97M-V's solvation. The separate reactants are the cluster alone, and the etchant with its waters, each at 1 mol/L but for water, which is pure. Every method's barrier is along the path whose top is the lowest found by ωB97M-V, though it may start from a minimum beside that path, and every method's highest free energy is on that same path, which needn't be the lowest by the other methods. These calculations missed their check against measurements. ωB97M-V's barriers are 13 kJ/mol (17%) off on average for molecules in water, and order 49 of 53 clearly different pairs rightly, but its differences are about as far off as the measured ones are large. Against films' etch rates it's 27 kJ/mol (30%) off for Si, Ge and their compounds, and 44 (54%) too low for metals' oxides. It orders only 24 of 35 clear pairs of films rightly, and wrongly makes nitride faster than silica in dilute HF, and Ge slower than Si in H₂O₂.", {"for": ["OH⁻", "F⁻", "HF₂⁻"], "about": "The continuum alone hydrates a small ion too weakly, so with few waters the separate reactants lie too high, by tens of kJ/mol where there are none, and the levels above them are too low. The barrier can still be much higher, with so little water to carry a proton or hydrate the group that leaves."}, {"for": ["OH⁻"], "about": "Water's own path also runs in such a bath, so a barrier above water's doesn't mean that this etchant slows the step."}, {"for": ["H₂O₂, as an oxidant"], "about": "In our oxidations by peroxides, ωB97M-V is on average 14 kJ/mol (about 12% of the barrier) above CCSD(T) at 100 highest saddles whose O–O is over 1.7 Å, by up to 49, but on average level with it at 292 shorter ones. So a barrier with a long O–O is probably too high, and its choice between two mechanisms with unlike O–O lengths is unreliable."}, {"for": ["H₂O₂, as an oxidant"], "about": "The products' complex is the lowest oxidised form that was found, which may lie further steps beyond the last saddle."}], "members": [{"member": "water", "note": "Direct.", "ωB97M-V": 137.8, "PBE0-D3(BJ)": 137.9, "r²SCAN-D4": 132.1, "LC-ωPBE-D3(BJ)": 152.8, "CCSD(T)": 151.6, "ωB97M-V in C-PCM": 141.4}, {"member": "OH⁻", "note": "Associative.", "ωB97M-V": 34.2, "PBE0-D3(BJ)": 34.7, "r²SCAN-D4": 35.0, "LC-ωPBE-D3(BJ)": 50.6, "CCSD(T)": 32.3, "ωB97M-V in C-PCM": 31.2}, {"member": "HF", "note": "Direct.", "ωB97M-V": 164.1, "PBE0-D3(BJ)": 162.2, "r²SCAN-D4": 144.2, "LC-ωPBE-D3(BJ)": 167.7, "CCSD(T)": 180.0, "ωB97M-V in C-PCM": 166.2}, {"member": "F⁻", "note": "Associative. Its record lists a doubt.", "ωB97M-V": 65.9, "PBE0-D3(BJ)": 74.0, "r²SCAN-D4": 71.3, "LC-ωPBE-D3(BJ)": 89.0, "CCSD(T)": 61.7, "ωB97M-V in C-PCM": 65.7}, {"member": "HF₂⁻", "note": "Associative.", "ωB97M-V": 61.0, "PBE0-D3(BJ)": 58.3, "r²SCAN-D4": 54.3, "LC-ωPBE-D3(BJ)": 73.7, "CCSD(T)": 62.5, "ωB97M-V in C-PCM": 61.3}, {"member": "H₂O₂, as an oxidant", "note": "Oxidation in one step. Its record lists a doubt.", "ωB97M-V": 137.4, "PBE0-D3(BJ)": 112.4, "r²SCAN-D4": 64.9, "LC-ωPBE-D3(BJ)": 165.8, "CCSD(T)": 115.6, "ωB97M-V in C-PCM": 138.4}], "agreement": {"margin": 4.0, "all methods": {"on_each_member's_sign": {"agree": 6, "disagree": 0}, "on_each_pair's_order": {"agree": 11, "disagree": 2, "too_close_to_tell": 2}}, "PBE0-D3(BJ) against ωB97M-V": {"on_each_member's_sign": {"agree": 6, "disagree": 0}, "on_each_pair's_order": {"agree": 14, "disagree": 0, "too_close_to_tell": 1}, "mean_difference": -3.48, "mean_absolute_difference_as_percent_of_the_mean_size": 6.4, "mean_absolute_difference_in_changes_between_members_as_percent_of_their_mean_size": 18.6}, "r²SCAN-D4 against ωB97M-V": {"on_each_member's_sign": {"agree": 6, "disagree": 0}, "on_each_pair's_order": {"agree": 13, "disagree": 1, "too_close_to_tell": 1}, "mean_difference": -16.4, "mean_absolute_difference_as_percent_of_the_mean_size": 18.5, "mean_absolute_difference_in_changes_between_members_as_percent_of_their_mean_size": 47.6}, "LC-ωPBE-D3(BJ) against ωB97M-V": {"on_each_member's_sign": {"agree": 6, "disagree": 0}, "on_each_pair's_order": {"agree": 13, "disagree": 0, "too_close_to_tell": 2}, "mean_difference": 16.5, "mean_absolute_difference_as_percent_of_the_mean_size": 16.5, "mean_absolute_difference_in_changes_between_members_as_percent_of_their_mean_size": 16.5}, "CCSD(T) against ωB97M-V": {"on_each_member's_sign": {"agree": 6, "disagree": 0}, "on_each_pair's_order": {"agree": 13, "disagree": 0, "too_close_to_tell": 2}, "mean_difference": 0.55, "mean_absolute_difference_as_percent_of_the_mean_size": 9.8, "mean_absolute_difference_in_changes_between_members_as_percent_of_their_mean_size": 25.8}, "ωB97M-V in C-PCM against ωB97M-V": {"on_each_member's_sign": {"agree": 6, "disagree": 0}, "on_each_pair's_order": {"agree": 14, "disagree": 0, "too_close_to_tell": 1}, "mean_difference": 0.633, "mean_absolute_difference_as_percent_of_the_mean_size": 1.7, "mean_absolute_difference_in_changes_between_members_as_percent_of_their_mean_size": 4.3}}}, {"quantity": "the path's highest free energy above the separate reactants at 25 °C, in kJ/mol", "methods_and_checks": ["Each cluster is a free molecule, whose name gives the bond that breaks after a dash, or as atoms 1 and 2 of its SMILES, and one step's rate isn't a film's etch rate. The functionals' values are def2-TZVPD single points by PySCF 2.15.1, in SMD water unless another continuum is named, on B3LYP-D4's structures, which a learned potential proposed, and with B3LYP-D4's vibrations. Any CCSD(T) is Psi4 1.11's DLPNO, with MP2's correction to the basis limit and ωB97M-V's solvation. The separate reactants are the cluster alone, and the etchant with its waters, each at 1 mol/L but for water, which is pure. Every method's barrier is along the path whose top is the lowest found by ωB97M-V, though it may start from a minimum beside that path, and every method's highest free energy is on that same path, which needn't be the lowest by the other methods. These calculations missed their check against measurements. ωB97M-V's barriers are 13 kJ/mol (17%) off on average for molecules in water, and order 49 of 53 clearly different pairs rightly, but its differences are about as far off as the measured ones are large. Against films' etch rates it's 27 kJ/mol (30%) off for Si, Ge and their compounds, and 44 (54%) too low for metals' oxides. It orders only 24 of 35 clear pairs of films rightly, and wrongly makes nitride faster than silica in dilute HF, and Ge slower than Si in H₂O₂.", {"for": ["OH⁻", "F⁻", "HF₂⁻"], "about": "The continuum alone hydrates a small ion too weakly, so with few waters the separate reactants lie too high, by tens of kJ/mol where there are none, and the levels above them are too low. The barrier can still be much higher, with so little water to carry a proton or hydrate the group that leaves."}, {"for": ["OH⁻"], "about": "Water's own path also runs in such a bath, so a barrier above water's doesn't mean that this etchant slows the step."}, {"for": ["H₂O₂, as an oxidant"], "about": "In our oxidations by peroxides, ωB97M-V is on average 14 kJ/mol (about 12% of the barrier) above CCSD(T) at 100 highest saddles whose O–O is over 1.7 Å, by up to 49, but on average level with it at 292 shorter ones. So a barrier with a long O–O is probably too high, and its choice between two mechanisms with unlike O–O lengths is unreliable."}, {"for": ["H₂O₂, as an oxidant"], "about": "The products' complex is the lowest oxidised form that was found, which may lie further steps beyond the last saddle."}], "members": [{"member": "water", "ωB97M-V": 137.8, "PBE0-D3(BJ)": 137.9, "r²SCAN-D4": 132.1, "LC-ωPBE-D3(BJ)": 152.8, "CCSD(T)": 151.6, "ωB97M-V in C-PCM": 141.4}, {"member": "OH⁻", "ωB97M-V": 18.8, "PBE0-D3(BJ)": 20.8, "r²SCAN-D4": 16.1, "LC-ωPBE-D3(BJ)": 22.3, "CCSD(T)": 20.4, "ωB97M-V in C-PCM": 19.8}, {"member": "HF", "ωB97M-V": 164.1, "PBE0-D3(BJ)": 162.2, "r²SCAN-D4": 144.2, "LC-ωPBE-D3(BJ)": 167.7, "CCSD(T)": 180.0, "ωB97M-V in C-PCM": 166.2}, {"member": "F⁻", "ωB97M-V": 17.1, "PBE0-D3(BJ)": 19.7, "r²SCAN-D4": 14.9, "LC-ωPBE-D3(BJ)": 20.7, "CCSD(T)": 18.4, "ωB97M-V in C-PCM": 17.7}, {"member": "HF₂⁻", "ωB97M-V": 43.0, "PBE0-D3(BJ)": 50.6, "r²SCAN-D4": 39.2, "LC-ωPBE-D3(BJ)": 66.2, "CCSD(T)": 48.5, "ωB97M-V in C-PCM": 44.1}, {"member": "H₂O₂, as an oxidant", "ωB97M-V": 137.4, "PBE0-D3(BJ)": 112.4, "r²SCAN-D4": 64.9, "LC-ωPBE-D3(BJ)": 165.8, "CCSD(T)": 115.6, "ωB97M-V in C-PCM": 138.4}], "agreement": {"margin": 4.0, "all methods": {"on_each_member's_sign": {"agree": 6, "disagree": 0}, "on_each_pair's_order": {"agree": 12, "disagree": 1, "too_close_to_tell": 2}}, "PBE0-D3(BJ) against ωB97M-V": {"on_each_member's_sign": {"agree": 6, "disagree": 0}, "on_each_pair's_order": {"agree": 13, "disagree": 0, "too_close_to_tell": 2}, "mean_difference": -2.43, "mean_absolute_difference_as_percent_of_the_mean_size": 7.6, "mean_absolute_difference_in_changes_between_members_as_percent_of_their_mean_size": 15.0}, "r²SCAN-D4 against ωB97M-V": {"on_each_member's_sign": {"agree": 6, "disagree": 0}, "on_each_pair's_order": {"agree": 13, "disagree": 0, "too_close_to_tell": 2}, "mean_difference": -17.8, "mean_absolute_difference_as_percent_of_the_mean_size": 20.6, "mean_absolute_difference_in_changes_between_members_as_percent_of_their_mean_size": 34.1}, "LC-ωPBE-D3(BJ) against ωB97M-V": {"on_each_member's_sign": {"agree": 6, "disagree": 0}, "on_each_pair's_order": {"agree": 12, "disagree": 0, "too_close_to_tell": 3}, "mean_difference": 12.9, "mean_absolute_difference_as_percent_of_the_mean_size": 14.9, "mean_absolute_difference_in_changes_between_members_as_percent_of_their_mean_size": 16.4}, "CCSD(T) against ωB97M-V": {"on_each_member's_sign": {"agree": 6, "disagree": 0}, "on_each_pair's_order": {"agree": 13, "disagree": 0, "too_close_to_tell": 2}, "mean_difference": 2.72, "mean_absolute_difference_as_percent_of_the_mean_size": 11.6, "mean_absolute_difference_in_changes_between_members_as_percent_of_their_mean_size": 19.4}, "ωB97M-V in C-PCM against ωB97M-V": {"on_each_member's_sign": {"agree": 6, "disagree": 0}, "on_each_pair's_order": {"agree": 13, "disagree": 0, "too_close_to_tell": 2}, "mean_difference": 1.57, "mean_absolute_difference_as_percent_of_the_mean_size": 1.8, "mean_absolute_difference_in_changes_between_members_as_percent_of_their_mean_size": 1.6}}}, {"quantity": "the free energy of the whole reaction with the neutral reagent, between separate molecules with no explicit water at 25 °C, in kJ/mol", "methods_and_checks": ["Each cluster is a free molecule, whose name gives the bond that breaks after a dash, or as atoms 1 and 2 of its SMILES, and one step's rate isn't a film's etch rate. The functionals' values are def2-TZVPD single points by PySCF 2.15.1, in SMD water unless another continuum is named, on B3LYP-D4's structures, which a learned potential proposed, and with B3LYP-D4's vibrations. Any CCSD(T) is Psi4 1.11's DLPNO, with MP2's correction to the basis limit and ωB97M-V's solvation. The separate reactants are the cluster alone, and the etchant with its waters, each at 1 mol/L but for water, which is pure.", "Against eight measured equilibria, ωB97M-V's net reactions are 28 kJ/mol (109%) too favourable for the four in which HF replaces a borate's OH, and 6 (47%) off on average for the rest.", {"for": ["HF"], "about": "Against the NBS tables (Wagman et al., J. Phys. Chem. Ref. Data 11, Suppl. 2, 1982), ωB97M-V in SMD hydrates a lone HF 14 kJ/mol (43%) too weakly, and a water 4 kJ/mol (16%) too strongly, which by itself makes the side with HF too high."}], "members": [{"member": "water", "ωB97M-V": -133.8, "PBE0-D3(BJ)": -112.8, "r²SCAN-D4": -127.5, "LC-ωPBE-D3(BJ)": -120.1, "CCSD(T)": -129.5, "ωB97M-V in C-PCM": -138.4}, {"member": "HF", "ωB97M-V": -158.3, "PBE0-D3(BJ)": -135.7, "r²SCAN-D4": -154.2, "LC-ωPBE-D3(BJ)": -142.3, "CCSD(T)": -155.2, "ωB97M-V in C-PCM": -159.9}, {"member": "H₂O₂, as an oxidant", "ωB97M-V": -549.8, "PBE0-D3(BJ)": -523.6, "r²SCAN-D4": -539.0, "LC-ωPBE-D3(BJ)": -538.9, "CCSD(T)": -560.7, "ωB97M-V in C-PCM": -552.3}], "agreement": {"margin": 4.0, "all methods": {"on_each_member's_sign": {"agree": 3, "disagree": 0}, "on_each_pair's_order": {"agree": 3, "disagree": 0}}, "PBE0-D3(BJ) against ωB97M-V": {"on_each_member's_sign": {"agree": 3, "disagree": 0}, "on_each_pair's_order": {"agree": 3, "disagree": 0}, "mean_difference": 23.3, "mean_absolute_difference_as_percent_of_the_mean_size": 8.3, "mean_absolute_difference_in_changes_between_members_as_percent_of_their_mean_size": 1.2}, "r²SCAN-D4 against ωB97M-V": {"on_each_member's_sign": {"agree": 3, "disagree": 0}, "on_each_pair's_order": {"agree": 3, "disagree": 0}, "mean_difference": 7.07, "mean_absolute_difference_as_percent_of_the_mean_size": 2.5, "mean_absolute_difference_in_changes_between_members_as_percent_of_their_mean_size": 1.6}, "LC-ωPBE-D3(BJ) against ωB97M-V": {"on_each_member's_sign": {"agree": 3, "disagree": 0}, "on_each_pair's_order": {"agree": 3, "disagree": 0}, "mean_difference": 13.5, "mean_absolute_difference_as_percent_of_the_mean_size": 4.8, "mean_absolute_difference_in_changes_between_members_as_percent_of_their_mean_size": 1.2}, "CCSD(T) against ωB97M-V": {"on_each_member's_sign": {"agree": 3, "disagree": 0}, "on_each_pair's_order": {"agree": 3, "disagree": 0}, "mean_difference": -1.17, "mean_absolute_difference_as_percent_of_the_mean_size": 2.2, "mean_absolute_difference_in_changes_between_members_as_percent_of_their_mean_size": 3.7}, "ωB97M-V in C-PCM against ωB97M-V": {"on_each_member's_sign": {"agree": 3, "disagree": 0}, "on_each_pair's_order": {"agree": 3, "disagree": 0}, "mean_difference": -2.9, "mean_absolute_difference_as_percent_of_the_mean_size": 1.0, "mean_absolute_difference_in_changes_between_members_as_percent_of_their_mean_size": 0.7}}}]}